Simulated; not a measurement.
{"formula": "Pd8AuSi2", "space_group": "Immm", "property": "relaxed structure and formation energy", "method": {"name": "r²SCAN", "program": "our DFT code", "known_error": "On alloys and other crystals with few anions or none in our tests, it missed measured formation enthalpies by 0.05 eV per atom and volumes by 1.5% on average. Its competing phases and elements may have used any of our builds. Put on one zero, their energies agreed within 0.13 meV per atom in nine of ten, but about one magnetic run in fifty ended in another state."}, "notes": ["A learned potential took the relaxation's first steps, and DFT finished it. No distortion of lower symmetry was looked for, except any that an order of spins or orbitals brings, so the crystal may be unstable against one.", "The values with spin–orbit coupling rest on a further run, with no atom moved. All the others leave it out.", "The hull is built from a list of measured and predicted phases of these elements, in the same method. Most of those were relaxed by a learned potential and then loosely by DFT, which in a few left the potential's cell as it was.", "In our tests the cohesive energies of 22 transition metals missed by 0.4 eV per atom on average, and a compound carries its elements' errors in proportion.", "The states at the Fermi level are averaged over about 0.1 eV.", "A label such as Pd1 counts that element's sites, in the structure's order.", "The formation energy is relative to fcc Pd (ferromagnetic in r²SCAN, unlike the real metal; the moments lower that metal by about 10 meV per Pd atom), fcc Au and diamond Si.", "Our list of phases has no other structure of this formula, so none was compared."], "structure": {"cell": {"a": 3.885, "b": 6.957, "c": 12.113}, "sites": [["Pd", "4g", 0, 0.3087, 0], ["Pd", "4i", 0, 0, 0.1542], ["Pd", "8l", 0, 0.2143, 0.3368], ["Au", "2b", 0, 0.5, 0.5], ["Si", "4j", 0.5, 0, 0.3121]], "relaxed_in": "r²SCAN", "before_relaxation": {"source": "a guess, made by putting other elements into a known structure and scaling its cell", "space_group": "Immm", "cell": {"a": 4.078, "b": 7.044, "c": 11.668}, "sites": [["Pd", "4g", 0, 0.3064, 0], ["Pd", "4i", 0, 0, 0.1423], ["Pd", "8l", 0, 0.223, 0.3387], ["Au", "2b", 0, 0.5, 0.5], ["Si", "4j", 0.5, 0, 0.3096]]}}, "values": {"formation_energy_eV_per_atom": -0.396, "energy_above_hull_meV_per_atom": 70, "cohesive_energy_eV_per_atom": 4.54, "band_gap_eV": 0.0, "states_at_fermi_level_per_eV_per_atom": 0.37, "unenhanced_sommerfeld_coefficient_mJ_per_K2_per_mol_of_atoms": 0.86, "density_g_per_cm3": 11.2, "volume_Å3_per_atom": 14.88, "magnetic_order": "none", "formation_energy_with_spin_orbit_eV_per_atom": -0.396, "band_gap_with_spin_orbit_eV": 0.0, "states_at_fermi_level_with_spin_orbit_per_eV_per_atom": 0.37, "dimensions_of_bonding": 3, "is_polar": false, "nearest_neighbours_Å": {"Pd–Si": 2.47, "Pd–Pd": 2.66, "Pd–Au": 2.7}, "neighbours": {"Pd1": "2 Si at 2.64 Å, 7 Pd (1 at 2.66, 4 at 2.78 and 2 at 2.85 Å) and 2 Au at 2.90 Å", "Pd2": "8 Pd (2 at 2.67, 4 at 2.78 and 2 at 2.85 Å), 2 Au at 2.70 Å and 2 Si at 2.73 Å [cuboctahedron]", "Pd3": "3 Si (2 at 2.47 and 1 at 2.68 Å), 8 Pd at 2.67 to 2.98 Å and 1 Au at 2.80 Å", "Au": "12 Pd (4 at 2.70, 4 at 2.80 and 4 at 2.90 Å) [cuboctahedron]", "Si": "10 Pd at 2.47 to 2.73 Å"}, "shortest_distances_of_other_pairs_Å": {"Au–Si": 3.78, "Au–Au": 3.89, "Si–Si": 3.89}, "lowest_mixture_of_other_formulas": [{"formula": "Pd3Si", "space_group": "Pnma", "share_of_atoms": 0.485, "formation_energy_eV_per_atom": -0.608, "structure_is_from": "the Materials Project"}, {"formula": "Pd9Si2", "space_group": "Pnma", "share_of_atoms": 0.333, "formation_energy_eV_per_atom": -0.451, "structure_is_from": "the Materials Project"}, {"formula": "PdAu", "space_group": "I4_1/amd", "share_of_atoms": 0.182, "formation_energy_eV_per_atom": -0.111, "structure_is_from": "our own calculations"}], "energy_above_that_mixture_meV_per_atom": 70}, "repeats": [{"of": "relaxation and ground state", "report": ["VASP relaxed Pd₈AuSi₂ again in r²SCAN, from our DFT code's structure but with its own starting spins, with VASP's own PAW files and energies of the elements. Our DFT code's values are in brackets.", "It has space group Immm, with a = 3.889 Å (3.885 Å), b = 6.963 Å (6.957 Å), c = 12.109 Å (12.113 Å), and no atom shifted by more than 0.004 Å within the cell.", "Formation energy: −0.393 eV per atom (−0.396).", "Volume: 14.90 Å³ per atom (14.88).", "Gap: 0.00 eV (0.00)."], "run_times": {"this_calculation": ["The learned potential PET-OMat, finite-difference Hessian to precondition DFT's relaxation, 2 runs (11 atoms): 7 to 9 s each on 4 vCPUs (AMD EPYC)."]}}], "notes_on_the_results": {"notes": ["No lower state came from starting with parallel spins."]}, "run_times": {"relaxation_and_ground_state": ["The learned potential PET-MAD, first guess at the structure, which DFT may not use (11 atoms): 10 s on 4 vCPUs (AMD EPYC).", "Our DFT code, r²SCAN single point, 5 runs (11 atoms): from 9 s (72 k-points, spin-polarised) to 25 s (225 k-points, spin-polarised, light settings) on 4 vCPUs, summing to 82 s.", "Our DFT code, r²SCAN relaxation (11 atoms, 240 k-points, 5 steps): 13 s on 16 vCPUs (Intel Xeon).", "Our DFT code, r²SCAN single point with band energies (11 atoms, 300 k-points, bands at 233 k-points): 16 s on 16 vCPUs (Intel Xeon).", "Our DFT code, r²SCAN single point with density of states (11 atoms, 135 k-points, 1,080-point k-mesh for the density of states): 8 s on 16 vCPUs (AMD EPYC).", "Our DFT code, r²SCAN+SOC single point with density of states (11 atoms, 135 k-points, 1,080-point k-mesh for the density of states): 36 s on 16 vCPUs (Intel Xeon).", "Together these used 26 vCPU-minutes."]}}